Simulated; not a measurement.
{"formula": "CuBO2", "space_group": "I-42d", "property": "band gap", "method": {"name": "HSE06, without phonons or spin–orbit coupling, but for the values that name the coupling", "program": "dft", "known_error": "In our tests on 80 compounds of Cu or Ag, HSE06 missed the measured gap by 0.35 eV on average, and was usually too narrow."}, "notes": ["HSE06's band edges were sought on its k-mesh, at points where the ground state's bands lie at or near their edges, and where its own levels pointed to a narrower gap. So a place that symmetry doesn't fix is usually taken from those bands, and is only rough.", "Coordinates of k are in the reciprocal axes of the conventional cell.", "The remaining notes are on the crystal's structure and ground state.", "r²SCAN binds monovalent Cu in oxides too weakly against divalent Cu and the metal, by about 0.1 eV for each Cu atom in our test against measurement. So it makes Cu₂O unstable against CuO and Cu, though the real one is stable."], "structure": {"cell": {"a": 4.326, "c": 6.856}, "sites": [["Cu", "4a", 0, 0, 0], ["B", "4b", 0, 0, 0.5], ["O", "8d", 0.3695, 0.25, 0.125]], "relaxed_in": "r²SCAN", "starting_structure": "a guess, made by putting other elements into a known structure and scaling its cell"}, "values": {"band_gap_eV": 2.9, "gap_type": "indirect", "valence_top_at": "near k = (0.52, 0, 0.01)", "conduction_bottom_at": "Γ", "least_direct_gap_eV": 3.1, "least_direct_gap_at": "Γ", "band_gap_with_spin_orbit_eV": 2.86}, "ground_state": {"method": "r²SCAN", "program": "dft", "energy_above_hull_meV_per_atom": 232, "band_gap_eV": 1.13, "magnetic_order": "none"}, "notes_on_the_results": {"notes": ["The gap with spin–orbit coupling is HSE06's, less the 0.04 eV that the coupling takes from the gap in r²SCAN on this structure."]}, "run_times": {"this_property": ["HSE06 single point with band energies (8 atoms, 245 k-points, bands at 1 k-point): 18 min on 16 vCPUs (AMD EPYC).", "r²SCAN+SOC single point with band energies (8 atoms, 128 k-points, with a search for the band edges): 28 s on 16 vCPUs (AMD EPYC).", "Together these used 4.8 vCPU-hours.", "Of these, the runs added for a study of the band edges with spin–orbit coupling used 7.5 vCPU-minutes."]}}